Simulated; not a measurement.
{"formula": "Co", "space_group": "P6_3/mmc", "property": "the elastic constants, and the bulk, shear and Young's moduli", "method": {"name": "small strains, starting from the crystal as relaxed in vdW-DF3-opt2", "program": "VASP 6.6.1", "run_in": "vdW-DF3-opt2", "as_run": ["VASP strained the relaxed crystal, in vdW-DF3-opt2."], "in_general": "The cell is strained slightly along each independent direction, its atoms are relaxed, and the elastic constants are read from the stresses, in the ground state's own method and magnetic order. The moduli are Hill's means for a dense polycrystal at 0 K. They say how a perfect crystal gives at first, and nothing of when it yields or breaks. Our DFT code, VASP or ABINIT gives the forces and stresses, and our own scripts fit the constants to them. Outside our DFT code they also relax the atoms, and they correct VASP's stress for its cutoff."}, "notes": ["VASP strained the relaxed crystal, in vdW-DF3-opt2."], "values": {"bulk_modulus_in_GPa": 232, "shear_modulus_in_GPa": 114, "Young's_modulus_in_GPa": 294}, "structure": {"cell": {"a": 2.473, "c": 3.995}, "sites": [["Co", "2c", "1/3", "2/3", 0.25]], "relaxed_in": "vdW-DF3-opt2", "starting_structure": "a measured one from the Crystallography Open Database"}, "notes_on_the_results": {"notes": ["Elastic constants in GPa (atoms relaxed under strains of about 2%, x along a and y in the plane of a and b): C₁₁ = 392, C₁₂ = 182, C₁₃ = 126, C₃₃ = 440, C₄₄ = 104.", "A polycrystal, by Hill's mean: bulk modulus 232 GPa, shear modulus 114 GPa, Young's modulus 294 GPa, Poisson's ratio 0.29."]}, "run_times": {"this_calculation": ["The learned potential PET-OMat, finite-difference Hessian to precondition DFT's relaxation, 5 runs (2 atoms): 1 to 8 s each on 4 vCPUs (AMD EPYC), summing to 18 s.", "VASP, vdW-DF3-opt2 relaxation in a fixed cell for the elastic constants, 5 runs (2 atoms, 22,869 k-points, spin-polarised): from 1.7 min (1 step) to 69 min (3 steps) on 16 vCPUs (AMD EPYC), summing to 2.1 h.", "Together these used 34 vCPU-hours."]}}